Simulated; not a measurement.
{"material": "R-3m YOF(0001) on Fm-3m TaC(100)", "what": "A dielectric film's permittivity, and the inverse capacitance of its ideal interface, calculated in r²SCAN+rVV10", "check_against_measurements": "The interface capacitance from this method failed its check against measurements, so it is only an ideal, abrupt interface's and shouldn't be taken for a real device's. On six measured capacitors it did worse than guessing, being about 60 m²/F too low for two of amorphous Al₂O₃, for which sapphire stood in, and from 7 too low to 9 too high for the others. The permittivities were far better than guessing, but also missed the bars that were set beforehand: the static one through a few crystals with soft modes, and the electronic one narrowly.", "cell": {"method": "Both lattices are from r²SCAN+rVV10 in VASP, and the electrode is strained to fit the film. This is the pair's smallest fit, whose faces needn't be those that would grow. The learned potential PET-MAD, with D3's dispersion, relaxed 32 placings and chose the endings and how the two lie. r²SCAN+rVV10 in our DFT code then relaxed the stack to 0.01 eV/Å, within any symmetry that it nearly had, and with the electrode's last 3 Å held where that potential left it. The DFT runs have no spin. It wasn't searched for unstable modes, and nothing tests whether the two would react.", "film": {"bulk_lattice_lengths_A": [3.786, 3.786, 18.832], "atoms": 120, "thickness_between_outer_atoms_A": 23.8, "plane_at_the_interface_before_relaxing": "5 F"}, "electrode": {"bulk_lattice_lengths_A": [4.455, 4.455, 4.455], "atoms": 60, "thickness_between_outer_atoms_A": 9.0, "plane_at_the_interface_before_relaxing": "6 Ta and 6 C", "strain_in_the_plane": "+4.1% and +0.1%"}, "shortest_distance_across": "2.28 Å, from the electrode's Ta to the film's F"}, "definitions": "The permittivity is along the film's normal. For a film of thickness t, 1/C per area is t/(ε ε₀) plus this one interface's inverse capacitance, and a capacitor's other interface adds its own. t counts from where the film would begin if all its atoms had the density of its middle, and each Å by which that plane is moved into the film adds 11.29/ε m²/F. A negative value only means that the film acts thinner than t. The added oxide thickness is the same quantity in Å of SiO₂. The electrode's imperfect screening is included. A small part of that, the Fermi level's rise within its bands, was worked out from its levels outside the program. Here t counts from 1.45 Å above the electrode's highest atom. Our DFT code's own output counts t from the input's dielectric_boundary, midway between the two sides, and lacks that small part, so it prints another value.", "with_relaxed_ions": {"method": "r²SCAN+rVV10, on 4×3 k-points with 0.15 eV of Gaussian smearing. A charged sheet over the film draws in 3×10¹² electrons per cm², and the values come from a straight line through the potential's change in the film. The ions relax in its field, at 0 K, with the film free along its normal and in shear but clamped in its plane. Constant forces cancel those that the first relaxation left.", "program": "Our DFT code (PAW, 500 eV)", "known_error": "The permittivity was a median of 4% from measurements at room temperature, on 39 crystals, but four of the five measured above 30 came out 18 to 110% too high. The inverse capacitance failed its check, and in trials on about 40 stacks a thicker film, a tighter relaxation or an electrode's finer k-mesh moved it by up to 0.8 m²/F, but for one that then fell into another structure.", "warnings": ["Some of these results are doubtful; see the notes after them."], "errors_from_the_lines_bend_and_any_leak_alone": {"permittivity": 0.8, "inverse_capacitance_m2_per_F": 1.0}, "static_permittivity": 11.3, "inverse_interface_capacitance_m2_per_F": 0.4, "added_oxide_thickness_A": 0.1, "notes_on_the_results": {"warnings": ["The gate stack's results may be inaccurate because the permittivity varies by 7.3% near the middle of the film. Use a thicker film of one material."]}}, "with_frozen_ions": {"method": "r²SCAN+rVV10, on 4×3 k-points with 0.15 eV of Gaussian smearing. A charged sheet over the film draws in 3×10¹² electrons per cm², and the values come from a straight line through the potential's change in the film. The ions are frozen.", "program": "Our DFT code (PAW, 500 eV)", "known_error": "The permittivity was 5% too high on average, against 36 measured crystals. This inverse capacitance wasn't compared with measurements. A k-mesh twice as fine moved it by up to 0.3 m²/F on ten electrodes. VASP repeated it within 0.5 on five of the six stacks that had a value in both codes.", "warnings": ["Some of these results are doubtful; see the notes after them."], "why_null": "The inverse capacitance's own estimated error is 1.7 m²/F.", "errors_from_the_lines_bend_and_any_leak_alone": {"permittivity": 0.1, "inverse_capacitance_m2_per_F": 2.0}, "electronic_permittivity": 3.11, "inverse_interface_capacitance_m2_per_F": null, "added_oxide_thickness_A": null, "notes_on_the_results": {"warnings": ["The gate stack's results may be inaccurate because the permittivity varies by 3.5% near the middle of the film. Use a thicker film of one material."]}}, "bulk_crystal": {"method": "The dielectric response of the film's bulk crystal in r²SCAN+rVV10, along the film's normal, at 0 K and in a fixed cell", "program": "our DFT code", "known_error": "Against measurements, the electronic value was 5% too high on average (41 crystals). The static one was a median of 5% off (43), but up to 60% too high where a mode is soft, and over three times too high in rutile.", "pressure_at_this_lattice_GPa": 0.0, "static_permittivity": 11.3, "electronic_permittivity": 3.11}, "structure": {"about": "As relaxed above. The first 120 atoms are the film's.", "cell_in_the_plane_A": [[0.0, 6.558], [-9.465, -3.279]], "symbols": "F Y O O Y F F Y O O Y F F Y O O Y F F Y O O Y F F Y O O Y F F Y O O Y F F Y O O Y F F Y O O Y F F Y O O Y F F Y O O Y F F Y O O Y F F Y O O Y F F Y O O Y F F Y O O Y F F Y O O Y F F Y O O Y F F Y O O Y F F Y O O Y F F Y O O Y F F Y O O Y F Ta C Ta C Ta C Ta C Ta C Ta C Ta C Ta C Ta C Ta C Ta C Ta C Ta C Ta C Ta C Ta C Ta C Ta C Ta C Ta C Ta C Ta C Ta C Ta C Ta C Ta C Ta C Ta C Ta C Ta C", "positions_A": "-7.57 2.15 40.88; -9.47 3.24 39.82; -5.68 1.06 39.25; -5.68 3.24 37.57; -5.68 1.06 37.01; -7.57 2.15 35.96; -5.68 1.06 34.60; -7.57 2.15 33.55; -7.57 -0.04 33.00; -7.57 2.15 31.28; -9.47 3.24 30.73; -5.68 1.06 29.68; -5.68 3.24 28.32; -5.68 1.05 27.28; -7.57 2.15 26.72; -5.68 1.05 25.01; -7.57 2.15 24.45; -7.58 -0.04 23.40; -7.57 2.15 22.04; -9.46 3.24 20.99; -5.68 1.06 20.43; -5.64 3.27 18.76; -5.68 1.05 18.17; -7.31 2.23 17.11; -3.79 2.15 40.88; -5.68 3.24 39.82; -1.89 1.06 39.25; -1.89 3.24 37.57; -1.89 1.06 37.01; -3.79 2.15 35.96; -1.89 1.06 34.60; -3.79 2.15 33.55; -3.79 -0.04 33.00; -3.79 2.15 31.28; -5.68 3.24 30.73; -1.89 1.05 29.68; -1.89 3.24 28.32; -1.89 1.05 27.28; -3.79 2.15 26.72; -1.89 1.05 25.01; -3.79 2.15 24.45; -3.79 -0.04 23.40; -3.78 2.14 22.04; -5.68 3.25 21.00; -1.89 1.01 20.42; -1.89 3.20 18.78; -1.89 1.02 18.14; -3.69 2.20 17.12; -5.68 -1.13 40.88; -7.57 -0.04 39.82; -3.79 4.34 39.25; -3.79 -0.04 37.57; -3.79 4.34 37.01; -5.68 -1.13 35.96; -3.79 4.34 34.60; -5.68 -1.13 33.55; -5.68 3.24 33.00; -5.68 -1.13 31.28; -7.57 -0.04 30.73; -3.79 4.33 29.68; -3.79 -0.04 28.32; -3.79 4.33 27.28; -5.68 -1.13 26.72; -3.79 4.33 25.00; -5.68 -1.13 24.45; -5.67 3.24 23.40; -5.68 -1.13 22.04; -7.58 -0.03 21.00; -3.77 4.34 20.45; -3.83 -0.04 18.71; -3.76 4.31 18.20; -5.94 -1.05 17.11; -9.47 -1.13 40.88; -1.89 3.24 39.82; -7.57 -2.22 39.25; -7.57 -0.04 37.57; -7.57 -2.22 37.01; -9.47 -1.13 35.96; -7.57 -2.22 34.60; -9.47 -1.13 33.55; -9.47 3.24 33.00; 0.00 2.15 31.28; -1.89 3.24 30.73; -7.57 -2.22 29.68; -7.57 -0.04 28.32; -7.57 -2.22 27.28; -9.47 -1.13 26.72; -7.57 -2.22 25.01; -9.47 -1.13 24.45; -9.46 -3.31 23.40; -0.01 2.14 22.04; -1.89 3.22 21.01; -7.57 -2.22 20.43; -7.61 -0.01 18.76; -7.57 -2.23 18.17; -0.10 2.21 17.12; -1.89 5.43 40.88; -3.79 -0.04 39.82; -9.47 1.06 39.25; -9.47 -3.32 37.57; 0.00 4.34 37.01; -1.89 5.43 35.96; 0.00 4.34 34.60; -1.89 5.43 33.55; -1.89 3.24 33.00; -1.89 5.43 31.28; -3.79 -0.04 30.73; -9.47 1.06 29.68; 0.00 6.52 28.32; -9.47 1.06 27.28; -1.89 5.43 26.72; 0.00 4.33 25.00; -1.89 5.43 24.45; -1.89 3.23 23.41; -1.89 5.42 22.06; -3.79 -0.04 20.99; -0.02 4.34 20.45; -9.42 3.23 18.71; -0.03 4.31 18.20; -1.89 5.41 17.35; -0.32 5.60 6.21; -1.89 0.68 6.00; -1.89 0.68 8.33; -3.47 -0.96 8.26; -0.31 5.60 10.50; -1.90 0.67 10.51; -1.89 0.78 12.71; -0.32 5.60 12.71; -0.35 5.61 14.75; -1.90 0.67 15.00; -0.32 2.33 6.21; -1.89 3.96 6.00; -1.89 3.96 8.33; -3.47 2.32 8.26; -0.32 2.32 10.48; -1.89 3.97 10.50; -1.89 3.87 12.70; -0.30 2.33 12.70; -0.30 2.33 14.85; -1.89 3.97 14.94; -3.47 -0.95 6.21; -5.05 0.68 6.00; -5.05 0.68 8.33; -6.63 -0.96 8.26; -3.48 -0.96 10.50; -5.05 0.68 10.51; -5.06 0.74 12.72; -3.46 -0.95 12.71; -3.44 -0.95 14.75; -5.06 0.69 14.98; -3.47 2.33 6.21; -5.05 3.96 6.00; -5.05 3.96 8.33; -6.63 2.32 8.26; -3.47 2.32 10.47; -5.05 3.97 10.51; -5.05 3.92 12.72; -3.49 2.33 12.70; -3.49 2.33 14.85; -5.03 3.97 14.97; -6.63 -0.95 6.21; -8.20 0.68 6.00; -8.20 0.68 8.33; -0.32 2.32 8.26; -6.64 -0.96 10.50; -8.21 0.69 10.51; -8.20 0.64 12.71; -6.60 -0.95 12.71; -6.58 -0.95 14.83; -8.23 0.69 14.97; -6.63 2.33 6.21; -8.20 -2.60 6.00; -8.20 -2.60 8.33; -0.32 5.60 8.26; -6.62 2.33 10.50; -8.20 -2.60 10.51; -8.20 -2.55 12.72; -6.65 2.33 12.71; -6.68 2.33 14.83; -8.20 -2.59 14.98"}, "run_times": ["structure search with the learned potential PET-MAD and D3 (180 atoms): 298 s on 16 vCPUs (AMD EPYC).", "r²SCAN+rVV10 relaxation of the stack in our DFT code (180 atoms): 826 s on 16 vCPUs (AMD EPYC).", "r²SCAN+rVV10 gating of the stack with frozen ions in our DFT code (180 atoms): 818 s on 32 vCPUs (AMD EPYC).", "r²SCAN+rVV10 gating of the stack with relaxed ions in our DFT code (180 atoms): 1,828 s on 60 vCPUs (AMD EPYC).", "r²SCAN+rVV10 dielectric response of the bulk crystal in our DFT code (6 atoms): 47 s on 16 vCPUs (AMD EPYC)."]}